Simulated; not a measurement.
{"formula": "ZrMn12", "space_group": "C2", "property": "orbital make-up of the electronic states", "method": {"name": "r²SCAN, with Löwdin's projections of the states", "program": "our DFT code", "known_error": "In our tests on 61 crystals, our DFT code and VASP agreed within 0.05 eV on a centre and 1 point on a share nine times in ten, but another choice of orbitals often changes a share by 10 to 60% of itself, and typically moves a centre by 0.1 eV, or by 0.3 for an early metal's d and 0.7 for a metal's p."}, "notes": ["Our DFT code projects the states on free atoms' orbitals, made orthogonal by Löwdin's method, and our own script averages over energy, so counts and shares are approximate.", "A shell's centre is the mean energy of the middle 80% of its filled states, over all its element's atoms, and its marks are the means around their 10% and 90% points. Its count includes its share of the bonds, so a formally empty shell has one too.", "Energies are from the Fermi level, and states are counted down to −12 eV, or −17 for Zr 4d. A shell may have gaps between its marks, so its centre is a mean and needn't be a level. Weight in a distant band can pull a mark far out, and the centre too.", "Densities of states are of both spins, and are converged to about 5%, except beside narrow peaks and in dips. Those at the Fermi level are averaged over about 0.1 eV, so beside a steep edge they take in its tail.", "The rest of the states lies in shells that aren't named, such as most elements' outer s, or in no orbital, as between the atoms. Most metals' empty p shells aren't projected on, so their neighbours' counts and shares take in part of that weight.", "The remaining notes are on the crystal's structure and ground state.", "A non-collinear magnetic order, of which none was calculated, may be lower.", "r²SCAN can give a metal moments that are too large, or that the real one lacks, and can choose the wrong order.", "r²SCAN's large moments on Mn made several metals' volumes over 5% too large in our tests."], "values": {"filled_shells": {"Zr 4d": {"electrons_per_atom": 3.3, "centre_eV": -1.84, "lower_mark_eV": -4.5, "upper_mark_eV": -0.3}, "Mn 3d": {"electrons_per_atom": 5.6, "centre_eV": -3.33, "lower_mark_eV": -4.6, "upper_mark_eV": -1.3}}, "states_at_the_fermi_level_per_eV_per_atom": 0.53, "mean_states_per_eV_per_atom_in_ranges_from_the_fermi_level": {"−1.5 to 0 eV": 0.69, "−0.3 to 0 eV": 0.51, "0 to 0.3 eV": 1.03, "0 to 1.5 eV": 1.34}, "shares_at_the_fermi_level_percent": {"Mn 3d": 75, "Zr 4d": 9, "the rest": 16}, "states_at_the_fermi_level_per_eV_per_atom_of_its_element": {"Zr 4d": 0.64, "Mn 3d": 0.43}}, "structure": {"cell": {"a": 12.445, "b": 4.936, "c": 8.86, "beta": 134.36}, "sites": [["Zr", "2a", 0, 0, 0], ["Mn", "4c", 0.0009, 0.5045, 0.2075], ["Mn", "4c", 0.0026, 0.0069, 0.3569], ["Mn", "4c", 0.1437, 0.5343, 0.6441], ["Mn", "4c", 0.2166, 0.5416, 0.2182], ["Mn", "4c", 0.2443, 0.8222, 0.9982], ["Mn", "4c", 0.2464, 0.7781, 0.4968]], "relaxed_in": "r²SCAN", "starting_structure": "a calculated one, made by putting other elements into a structure from the Materials Project or the Crystallography Open Database and relaxing it with the learned potential PET-OMat"}, "ground_state": {"method": "r²SCAN", "program": "our DFT code", "energy_above_hull_meV_per_atom": 52, "magnetic_order": "antiferromagnetic"}, "notes_on_the_results": {"notes": ["Within 1.5 eV of the Fermi level the density of states, per eV and atom and averaged over about 0.1 eV, is highest (1.71) at +0.60 eV. Within 1.5 eV of the Fermi level it is lowest (0.49) at −0.05 eV.", "The remaining notes are on the crystal's structure and ground state.", "The crystal's relaxation began in space group I4/mmm with 13 atoms in the primitive cell, and didn't keep that symmetry."]}, "run_times": {"this_property": ["Our DFT code, r²SCAN single point with density of states (13 atoms, 8×8×8 k-mesh, 15×15×15 k-mesh for the density of states, spin-polarised): 14 min on 16 vCPUs (AMD EPYC)."]}}